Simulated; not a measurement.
{"title": "Diffusion of Hf through IrO₂, by Ir vacancies", "series": ["Guests in IrO₂, on the Ir site", "Hf in conducting borides, oxides and phosphides, on a metal's site"], "method": "Plane-wave PAW DFT in our DFT code, in a neutral periodic cell of the ideal crystal, of fixed size, at 0 K, with no zero-point energy or spin–orbit coupling. The learned potentials PET-MAD-S 1.6 and PET-OMat-S 1.0 proposed starting structures, and give none of the values. r²SCAN relaxed them with quicker settings: a 2×2×2 k-mesh, a smearing of 0.2 eV, coarser grids, larger cores for a host's late metals, and plane waves that fade out around 390 eV. r²SCAN's energies are single points at those structures, on a 5×5×5 mesh (interpolated from a coarser one) with that cutoff at 570 eV and a search for lower electronic and magnetic states, and are extrapolated from a smearing of 0.1 eV to none. PBEsol, RPBE and optB86b-vdW gave single points on the coarse mesh, with spin only where r²SCAN has moments and with those structures stretched to each one's own lattice, and take r²SCAN's correction for the mesh.", "search": "As the barrier was high, each potential led a search of its own. In the one that is kept, the potential found 22 forms and tried 232 paths between them. Over both, r²SCAN made 63 relaxations, screened the saddles that could matter by single points, and made 55 climbing-image elastic bands, from bent starts. No saddle's vibrations were calculated. The search allows one vacancy, within 5.7 Å of the guest, and at most one host atom on a wrong site, so it leaves out clusters of vacancies. This is diffusion through the perfect lattice, while in a real film grain boundaries are often much faster.", "definitions": "The migration barrier is the highest saddle of the lowest path found on which the guest can travel without end, over the defect's lowest form. The pair has to travel as a whole, so the vacancy must also get round the guest, or leave it and come back. A binding energy is positive where the two attract. The activation energies are the highest saddle over the lone guest on its site, with and without the cost of making the vacancy, and hold at low temperature while few guests are paired. But where a vacancy costs less than the binding energy, most guests on these sites are paired in equilibrium, so the one with equilibrium vacancies counts from the pair, and equals the migration barrier. Clusters aren't allowed for. A guest that prefers another sort of site has to pay that difference too. A removed host atom goes to a reservoir at either of two limits. Each is where the host meets that pure element (face-centred cubic Ir; O₂ gas) or, if that comes first, where the other element's vacancies cost nothing. Each method has its own limits, which are named as in r²SCAN. These are outer bounds, which ignore antisites, the host's other compounds and any that the guest would form. A relaxation volume is by how much the defect would swell the crystal at a fixed shape (which the bulk modulus also assumes), and directions are on the conventional cell's three axes.", "known_errors": "Against measurements, the main method's activation energies with equilibrium vacancies, taken at a pure element's chemical potential or midway between the two and not at these records' narrower limits, were 51% off on average (2.25 eV, and at worst 101% too high, for Mo in MoSi₂) for 10 cases in TiC, ZrC, NbC, NiAl, MoSi₂, TiSi₂, CoSi₂ and TiN, and 9 were too high. That misses our mark for the values. The other functionals erred alike. The cell's size and the search's limits explain a part. The rest, which wasn't tested, is probably that real samples are off stoichiometry, and diffuse by clusters of defects or along boundaries. So diffusion in a real film may be many decades faster. The barrier wasn't checked apart from the other terms. In tests, a final mesh 1.6 times as dense moved 9 barriers by 0.01 eV on average (0.4% of their size, and 0.03 eV at most), and 21 vacancies' formation energies by 0.03 eV on average (1.4% of their size, and 0.13 eV at most). Cells of twice the size moved 14 barriers by 0.09 eV on average (3.0% of their size, and 0.39 eV at most), and 12 vacancies' formation energies by 0.07 eV on average (2.3% of their size, and 0.29 eV at most). VASP in our DFT code's place moved 7 barriers by 0.01 eV on average (0.3% of their size, and 0.02 eV at most), and 4 vacancies' formation energies by 0.01 eV on average (0.3% of their size, and 0.02 eV at most). The search can miss a lower path or form. Of 53 routes that a test searched again, twice as hard and with other potentials, 4 ended with a saddle or a resting form over 0.1 eV lower, and 2 with one that much higher, by up to 23% of the barrier. Binding energies are less sure in proportion. The denser mesh moved 7 of them by 0.03 eV on average (9% of their size, and 0.06 eV at most), and the larger cells moved 10 by 0.04 eV (10%, and 0.14 eV at most).", "doubts": ["Some of these results are doubtful; see the notes after them."], "host": {"name": "IrO₂", "structure": "rutile", "space_group": "P4_2/mnm (136)", "r²SCAN lattice constants, Å": [4.488, 4.488, 3.161], "r²SCAN bulk modulus, GPa": 305, "supercell": "144 sites, at least 12.69 Å from their images", "formation energy, eV per atom": {"r²SCAN": -0.95, "PBEsol": -0.88, "RPBE": -0.61, "optB86b-vdW": -0.95}, "r²SCAN mean Bader charges, e": {"Ir": 1.86, "O": -0.93}, "r²SCAN chemical potentials, in eV from the pure elements'": {"Ir-rich": {"Ir": 0.0, "O": -1.43}, "O-rich": {"Ir": -2.86, "O": 0.0}}}, "values": {"migration barrier, eV": {"r²SCAN": 4.84, "PBEsol": 4.73, "RPBE": 4.14, "optB86b-vdW": 4.58}, "vacancy's formation energy, eV": {"against pure Ir": {"r²SCAN": 3.88, "PBEsol": 2.99, "RPBE": 2.2, "optB86b-vdW": 3.08}, "Ir-rich": {"r²SCAN": 3.88, "PBEsol": 2.99, "RPBE": 2.2, "optB86b-vdW": 3.08}, "O-rich": {"r²SCAN": 1.02, "PBEsol": 0.34, "RPBE": 0.38, "optB86b-vdW": 0.24}}, "activation energy with equilibrium vacancies, eV": {"Ir-rich": {"r²SCAN": 8.62, "PBEsol": 7.58, "RPBE": 6.27, "optB86b-vdW": 7.53}, "O-rich": {"r²SCAN": 5.76, "PBEsol": 4.92, "RPBE": 4.45, "optB86b-vdW": 4.69}}, "binding energy of the lowest pair, eV": {"r²SCAN": 0.1, "PBEsol": 0.14, "RPBE": 0.07, "optB86b-vdW": 0.13}, "activation energy at a fixed concentration of vacancies, eV": {"r²SCAN": 4.74, "PBEsol": 4.59, "RPBE": 4.07, "optB86b-vdW": 4.45}, "r²SCAN binding energy of a pair 5.49 Å apart, partly with the quicker settings, eV": 0.02, "the path's highest hop that moves the guest": {"in which": "the guest moves 2.72 Å", "its top over the lowest pair, eV": {"r²SCAN": 2.95, "PBEsol": 2.82, "RPBE": 2.66, "optB86b-vdW": 2.81}}, "directions": "That barrier is for travel along [0 0 1] or any equivalent. A vacancy that goes further than 5.7 Å from the guest wasn't tried, and might open more directions at that barrier.", "migration barrier in all three dimensions (an upper bound), eV": {"r²SCAN": 4.98, "PBEsol": 4.79, "RPBE": 4.14, "optB86b-vdW": 4.64}, "agreement": "r²SCAN, PBEsol, RPBE and optB86b-vdW put the migration barrier from 4.14 to 4.84 eV, a spread of 14% of r²SCAN's value."}, "rates": {"about": "Each is log₁₀ of a rate in s⁻¹, as ν exp(−E/kT) with that functional's energy. ν is 3.7 THz, the frequency in a sine-shaped well of the limiting hop's r²SCAN height, length and mass. That leaves out the entropy and the number of equivalent hops, which can add two or more decades, and an error of 0.1 eV is 0.75 decades at 400 °C.", "one pair's passages over the highest saddle": {"100 °C": {"r²SCAN": -52.8, "PBEsol": -51.3, "RPBE": -43.4, "optB86b-vdW": -49.3}, "400 °C": {"r²SCAN": -23.7, "PBEsol": -22.8, "RPBE": -18.4, "optB86b-vdW": -21.7}, "800 °C": {"r²SCAN": -10.2, "PBEsol": -9.6, "RPBE": -6.9, "optB86b-vdW": -8.9}}}, "the lowest form, in r²SCAN": {"form": "The guest is on a site of Ir, 0.35 Å from its centre. Empty site: Ir (3.2 Å from the guest).", "guest's nearest atoms' distances, Å": {"O": [1.94, 2.04, 2.04, 2.04, 2.09, 2.3]}, "guest's Bader charge, e": 2.7, "guest's Bader volume, Å³": 10.0, "guest's moment, μB": 0.0, "relaxation volume, Å³": 0.0, "atoms around the guest (x y z from it, Å)": "O -0.72 0.72 1.65; O -0.67 0.67 -1.81; O 1.64 1.21 -0.16; O -1.21 -1.64 -0.16; O 1.09 -1.09 1.42; O 1.08 -1.08 -1.73; Ir 0.24 -0.24 3.02; O -1.10 2.85 -0.23; O -2.85 1.10 -0.23; Ir 0.23 -0.23 -3.32; Ir -2.05 2.05 -1.72"}, "the highest saddle, in r²SCAN": {"on a hop in which": "an atom of Ir moves 3.0 Å", "guest's nearest atoms' distances, Å": {"O": [2.02, 2.03, 2.04, 2.07, 2.07, 2.25]}, "guest's Bader charge, e": 2.73, "guest's Bader volume, Å³": 10.0, "guest's moment, μB": 0.0, "relaxation volume, Å³": 6.5, "atoms around the guest (x y z from it, Å)": "O 0.65 -0.68 1.79; O 1.22 1.62 0.15; O -1.63 -1.21 0.16; O 0.70 -0.85 -1.75; O -1.08 1.08 -1.40; O -1.05 1.06 1.68; O 2.81 -1.07 0.19; O 1.09 -2.89 0.20; Ir -0.28 0.27 -3.08; Ir -0.23 0.23 3.31; Ir 2.04 -2.06 1.69"}, "path": {"about": "Energies here are r²SCAN's with the quicker settings, over form A, which is the lowest with the final ones. These hops can be repeated without end, and each round advances the guest by 3.16 Å along [0 0 1] on average.", "forms": {"A": {"energy, eV": 0.0, "form": "The guest is on a site of Ir, 0.35 Å from its centre. Empty site: Ir (3.2 Å from the guest)."}, "B": {"energy, eV": 0.06, "form": "The guest is on a site of Ir, 0.03 Å from its centre. Empty site: Ir (5.7 Å from the guest)."}, "C": {"energy, eV": 0.05, "form": "The guest is on a site of Ir, 0.22 Å from its centre. Empty site: Ir (2.9 Å from the guest)."}}, "hops": [{"from": "A", "to": "B", "in which": "an atom of Ir moves 3.0 Å", "top, eV": 4.83}, {"from": "B", "to": "C", "in which": "an atom of Ir moves 3.49 Å", "top, eV": 4.74}, {"from": "C", "to": "C", "in which": "the guest moves 2.72 Å", "top, eV": 2.96}, {"from": "C", "to": "B", "in which": "an atom of Ir moves 3.49 Å", "top, eV": 4.74}, {"from": "B", "to": "A", "in which": "an atom of Ir moves 3.0 Å", "top, eV": 4.83}, {"from": "A", "to": "A", "in which": "an atom of Ir moves 3.12 Å", "top, eV": 4.74}]}, "notes_on_the_results": {"doubts": ["The final run for another saddle fell 0.14 eV into another electronic or magnetic state, and the atoms weren't relaxed again."]}, "run_times": ["r²SCAN relaxation of the perfect supercell, in our DFT code (144 atoms): 59 s on 16 vCPUs (AMD EPYC).", "r²SCAN single points at the full cutoff, on the fine mesh with a search for lower electronic states, and on the coarse mesh, in our DFT code, 2 runs (143 to 144 atoms): 539 to 2,387 s each on 32 vCPUs (AMD EPYC).", "single points in PBEsol, RPBE, optB86b-vdW, in our DFT code, 2 runs (143 to 144 atoms): 159 to 240 s each on 8 vCPUs (AMD EPYC).", "relaxations of a reference crystal or molecule in each functional, in our DFT code, 8 runs (1 to 6 atoms): 8 to 46 s each on 8 vCPUs (AMD EPYC).", "a search for forms and paths with the learned potential PET-MAD-S 1.6, which only proposes structures (143 atoms): 3,362 s on 8 vCPUs (Intel Xeon).", "a stretch of the search for the lowest path, which is many r²SCAN relaxations and elastic bands, in our DFT code, 2 runs (143 atoms): 932 to 1,498 s each on one H100.", "a search for forms and paths with the learned potential PET-OMat-S 1.0, which only proposes structures (143 atoms): 2,970 s on 8 vCPUs (Intel Xeon).", "r²SCAN single points at the full cutoff, on the fine mesh with a search for lower electronic states, and on the coarse mesh, in our DFT code, 12 runs (143 to 144 atoms): 61 to 254 s each on one H100.", "single points in PBEsol, RPBE, optB86b-vdW, in our DFT code, 2 runs (143 to 144 atoms): 11 to 344 s each on one H100.", "a search for single sites' forms with the learned potential PET-MAD-S 1.6, which only proposes structures, 2 runs (143 to 144 atoms): 186 to 1,328 s each on 4 vCPUs (AMD EPYC).", "r²SCAN relaxations of one site, in our DFT code, 2 runs (143 to 144 atoms): 71 to 100 s each on 8 vCPUs (AMD EPYC, AMD EPYC 9755)."]}